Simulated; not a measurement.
{"formula": "K3Cr2P3S12", "space_group": "P2_1/c", "property": "relaxed structure and ground state", "method": {"name": "r²SCAN+D3", "program": "dft", "in_general": "The crystal is relaxed with density functional theory in a plane-wave PAW code, using r²SCAN+D3, with spin. That is r²SCAN, a meta-GGA functional, with the D3(BJ) correction for dispersion forces. DFT starts from a learned potential's guess (PET-MAD or PET-OMat) where that lies near the starting structure, and from the starting structure too where the guess goes far. A few collinear magnetic orders are tried wherever a moment survives, and the relaxation keeps the starting symmetry unless such an order lowers it. All this is at 0 K, for perfectly ordered crystals, without zero-point energy, spin–orbit coupling or a Hubbard U. D3 adds an attraction between pairs of atoms, whose strength goes by their elements and their numbers of neighbours. It is used with Becke–Johnson damping and without its three-body term. D4 has one, but its pair terms differ too, since they depend on charges and have other fitted numbers. In the binding between layers, chains or molecules, that difference outweighed the triples in about half of 38 crystals that we compared. For some elements the pairs' strength can change abruptly with the number of neighbours, which put steps of up to 75 meV per atom in the energies of their measured crystals as we scaled the cells. Such steps turned up with Cr, Mn, Fe, Co, Ni, Ge, Mo, Tc, Ru, Pd, In, Sn, W, Re, Tl and Pb, though seldom with some of them."}, "notes": ["The dispersion term of r²SCAN+D3 can change abruptly with an atom's number of neighbours. As we scaled measured crystals' cells, this put steps of up to 53 meV per atom in the energies of some with Cr. We didn't check this crystal or its elements' references for such a step. One could make its cell and energy wrong."], "structure": {"cell": {"a": 9.696, "b": 11.966, "c": 19.281, "beta": 113.64}, "sites": [["K", "4e", 0.1937, 0.1323, 0.1993], ["K", "4e", 0.2795, 0.074, 0.5463], ["K", "4e", 0.2989, 0.074, 0.8815], ["Cr", "4e", 0.2388, 0.7251, 0.7906], ["Cr", "4e", 0.2256, 0.7175, 0.6023], ["P", "4e", 0.0275, 0.1796, 0.3525], ["P", "4e", 0.2462, 0.745, 0.4486], ["P", "4e", 0.4863, 0.6218, 0.7461], ["S", "4e", 0.0615, 0.6557, 0.6662], ["S", "4e", 0.0565, 0.6255, 0.0716], ["S", "4e", 0.0836, 0.6114, 0.2524], ["S", "4e", 0.1146, 0.6491, 0.8662], ["S", "4e", 0.1194, 0.6304, 0.4766], ["S", "4e", 0.2485, 0.1712, 0.388], ["S", "4e", 0.2918, 0.1143, 0.7121], ["S", "4e", 0.3913, 0.68, 0.4058], ["S", "4e", 0.3824, 0.5533, 0.6398], ["S", "4e", 0.3729, 0.6829, 0.0499], ["S", "4e", 0.3971, 0.7144, 0.2267], ["S", "4e", 0.393, 0.5593, 0.8163]], "relaxed_in": "r²SCAN+D3", "starting_structure": "a measured one from the Crystallography Open Database", "before_relaxation": {"space_group": "P2_1/c", "cell": {"a": 9.733, "b": 12.061, "c": 19.311, "beta": 112.65}, "sites": [["K", "4e", 0.2, 0.1284, 0.203], ["K", "4e", 0.279, 0.0841, 0.551], ["K", "4e", 0.29, 0.1001, 0.886], ["Cr", "4e", 0.218, 0.7272, 0.781], ["Cr", "4e", 0.2227, 0.7207, 0.6046], ["P", "4e", 0.027, 0.1618, 0.354], ["P", "4e", 0.244, 0.7408, 0.462], ["P", "4e", 0.487, 0.6349, 0.746], ["S", "4e", 0.064, 0.6675, 0.665], ["S", "4e", 0.071, 0.628, 0.067], ["S", "4e", 0.091, 0.607, 0.253], ["S", "4e", 0.103, 0.668, 0.876], ["S", "4e", 0.115, 0.609, 0.474], ["S", "4e", 0.247, 0.1703, 0.387], ["S", "4e", 0.286, 0.123, 0.722], ["S", "4e", 0.358, 0.684, 0.399], ["S", "4e", 0.381, 0.56, 0.64], ["S", "4e", 0.383, 0.679, 0.062], ["S", "4e", 0.395, 0.703, 0.233], ["S", "4e", 0.411, 0.582, 0.832]]}}, "values": {"volume_Å3_per_atom": 25.62, "density_g_per_cm3": 2.27, "formation_energy_eV_per_atom": -0.896, "band_gap_eV": 2.16, "least_direct_gap_eV": 2.18, "magnetic_order": "antiferromagnetic", "net_spin_moment_μB_per_formula_unit": 0.0, "largest_atomic_spin_moment_μB": 2.72}, "measured": ["Measured at an unlisted temperature: a = 9.733 Å, b = 12.061 Å, c = 19.311 Å and β = 112.65° (Coste et al., Journal of Solid State Chemistry 162, 195, 2001; COD 1525826). The relaxed volume is 2.0% smaller. In the measured cell, the relaxed fractional coordinates put the farthest atom 0.40 Å from its measured place. One Cr atom's nearest P in the measured crystal lies at 2.85 Å, and in the relaxed one those two lie 3.07 Å apart. Either the calculation or the measurement may be at fault, since published coordinates are often much less sure than the cell."], "notes_on_the_results": {"notes": ["Relaxed K₃Cr₂P₃S₁₂: space group P2_1/c, 80 atoms in the primitive cell, 25.62 Å³ per atom, 2.27 g/cm³", "Neighbours: K1 has 9 S at 3.16 to 3.79 Å. K2 has 6 S at 3.16 to 3.39 Å. K3 has 7 S (6 at 3.10 to 3.38 and 1 at 3.87 Å) [2 more S at 4.12 to 4.19 Å]. Cr1 and Cr2 have 6 S at 2.37 to 2.48 Å [CrS₆ octahedron, angles 81 to 105°]. P1, P2 and P3 have 4 S at 1.97 to 2.12 Å. S1 has 1 P at 2.12 Å, 2 Cr at 2.47 and 2.48 Å and 2 K at 3.38 and 3.64 Å. S2, S3, S9 and S12 have 1 P at 2.04 to 2.06 Å, 1 Cr at 2.40 to 2.41 Å (P–S–Cr 88 to 90°) and 2 K at 3.19 to 3.39 Å. S4 has 1 P at 2.03 Å, 1 Cr at 2.41 Å (P–S–Cr 86°) and 1 K at 3.79 Å. S5 has 1 P at 2.05 Å, 1 Cr at 2.45 Å (P–S–Cr 85°) and 2 K at 3.53 and 3.87 Å. S6 and S7 have 1 P at 1.97 Å and 3 K at 3.10 to 3.49 Å. S8 and S10 have 1 P at 2.04 to 2.05 Å, 1 Cr at 2.37 to 2.40 Å (P–S–Cr 86 to 88°) and 1 K at 3.15 to 3.20 Å. S11 has 1 P at 2.11 Å, 2 Cr at 2.43 and 2.45 Å and 1 K at 3.77 Å. The shortest Cr–Cr distance is 3.58 Å and K–P 3.77 Å.", "DFT ends in this structure both from the starting structure and from a learned potential's guess.", "Formation energy: −0.896 eV per atom, from bcc K (space group Im-3m), antiferromagnetic bcc Cr (space group Im-3m), black P (space group Cmce; measured enthalpies usually start from red P or else from white P, which lies higher) and orthorhombic S₈ (space group Fddd).", "Magnetism: antiferromagnetic, with no net moment. Spins are parallel out to 3.58 Å, and opposed in all of the Cr1–Cr2 pairs at 6.10 Å and in none of the Cr2–Cr2 pairs at 6.92 Å. The spins form (101) layers 1.2 Å apart, three up and three down. The moments within atomic spheres, whose radii are about 0.4 of each atom's shortest bond and so grow with it, are Cr1 ±2.72, Cr2 ±2.72, S1 ±0.04, S11 ±0.04 μB.", "This is the lowest state found from 45 collinear starts. On the structure relaxed from parallel spins, rougher runs with fewer k-points give the states these energies in meV per Cr, by the share of pairs that are opposed: none of Cr1–Cr2 at 3.58 Å, all at 6.10 Å, none of Cr2–Cr2 at 6.92 Å and none of Cr1–Cr2 at 7.57 Å, −3.4; this order (none of Cr1–Cr2 at 3.58 Å, all at 6.10 Å, none of Cr2–Cr2 at 6.92 Å and all of Cr1–Cr2 at 7.57 Å), −3.4; none of Cr1–Cr2 at 3.58 Å, all at 6.10 Å, all of Cr2–Cr2 at 6.92 Å and none of Cr1–Cr2 at 7.57 Å, −3.4; parallel, 0; all of Cr1–Cr2 at 3.58 Å, all at 6.10 Å, none of Cr2–Cr2 at 6.92 Å and none of Cr1–Cr2 at 7.57 Å, +4.9. With the full k-points, and relaxed only where that promised a gain, this state lies 3.1 meV per Cr below parallel spins. Relaxing this order promised next to no gain, so its structure is the one to which the parallel start relaxed. The list leaves out further states, from −3.3 up.", "Band gap (r²SCAN+D3): 2.16 eV, indirect, from the zone-boundary point k = (0.5, 0, 0) to the zone-boundary point k = (0, 0.5, 0). The least direct gap is 2.18 eV, at the zone-boundary point k = (0, 0.5, 0). Here k is in the reciprocal axes of the conventional cell."]}, "run_times": {"this_calculation": ["The learned potential PET-OMat, first guess at the structure, which DFT may not use (80 atoms): 22 s on 4 vCPUs (AMD EPYC).", "r²SCAN+D3 single point, 50 runs: from 12 s (80 atoms, 4 k-points, light settings) to 4.5 min (80 atoms, 24 k-points, spin-polarised) on 16 vCPUs (AMD EPYC), summing to 29 min.", "r²SCAN+D3 relaxation, 3 runs (80 atoms, spin-polarised): from 36 s (6 k-points, 2 steps) to 1.7 min (6 k-points, 8 steps) on 16 vCPUs (AMD EPYC), summing to 3.4 min.", "r²SCAN+D3 single point with band energies, 3 runs (80 atoms, 24 k-points, spin-polarised): from 2.9 min (bands at 47 k-points) to 3.6 min (bands at 51 k-points) on 16 vCPUs (AMD EPYC), summing to 9.6 min.", "s-dftd3, D3 dispersion energies at several volumes (80 atoms): 2 s on 4 vCPUs (AMD EPYC).", "Together these used 11 vCPU-hours."]}}